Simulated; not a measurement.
{"formula": "FeRh6Ir5", "space_group": "Immm", "property": "magnetic ground state among collinear orders", "method": {"name": "r²SCAN", "program": "dft", "known_error": "On metals of V to Ni other than oxides and halides in our tests, it told rightly whether a magnet has a net moment or is an antiferromagnet in 82 of 96, made strong magnets' net moments 14% too large on average, and gave moments to 13 of 22 that have no magnetic order. Its competing phases and elements may have used any of our builds. Put on one zero, their energies agreed within 0.13 meV per atom in nine of ten, but about one magnetic run in fifty ended in another state."}, "notes": ["The moments are spins alone, and a site's is that within a sphere whose radius is about 0.4 of its atom's shortest bond.", "A label such as Rh1 counts that element's sites, in the structure's order.", "The values with spin–orbit coupling rest on a further run, with no atom moved and the spins started along c. All the others leave it out.", "r²SCAN puts the magnetic metals Cr, Fe and Co too low in energy beside many of their compounds, so one that has been made can seem unstable, most of all where that element is among its competing phases.", "Plain r²SCAN's moments in the antiferromagnetic metals that we tested were about right where the measured ones are large, but 1 to 2 μB too high where those are about 2 μB or less. Plain r²SCAN also gives moments, small or large, to many metals that have no magnetic order."], "caution": "Some of these results are doubtful; see the notes after them.", "structure": {"cell": {"a": 3.802, "b": 7.649, "c": 11.403}, "sites": [["Fe", "2a", 0, 0, 0], ["Rh", "4h", 0, 0.2504, 0.5], ["Rh", "8l", 0, 0.2485, 0.1655], ["Ir", "2d", 0.5, 0, 0.5], ["Ir", "4i", 0, 0, 0.3322], ["Ir", "4j", 0.5, 0, 0.1648]], "relaxed_in": "r²SCAN", "starting_structure": "a calculated one from the Alexandria database"}, "values": {"magnetic_order": "antiferromagnetic", "kind_of_order_is_decided_in_this_method": true, "net_moment_μB_per_formula_unit": 0.0, "site_moments_μB": {"Fe": [3.29, -3.29], "Rh1": [0.08, -0.08], "Rh2": [0.06, -0.06], "Ir1": [0.2, -0.2], "Ir2": [0.04, -0.04], "Ir3": [0.11, -0.11]}, "with_spin_orbit": {"sizes_of_spin_moments_μB": {"Fe": 3.27, "Ir": {"from": 0.05, "to": 0.17}}}, "without_it_on_the_same_k_points": {"sizes_of_spin_moments_μB": {"Fe": 3.28, "Ir": {"from": 0.03, "to": 0.21}}}, "list_of_orders": [{"order": "the ground state's order (spins opposed in none of the Fe–Fe pairs at 3.80 Å and all at 7.12 Å)", "energy_meV_per_magnetic_atom": -39}, {"order": "spins opposed in none of the Fe–Fe pairs at 3.80 Å and half at 7.12 Å", "energy_meV_per_magnetic_atom": -5.1}, {"order": "parallel spins", "energy_meV_per_magnetic_atom": 0}, {"order": "spins opposed in all of the Fe–Fe pairs at 3.80 Å and half at 7.12 Å", "energy_meV_per_magnetic_atom": 6.4}]}, "ground_state": {"method": "r²SCAN", "program": "dft", "energy_above_hull_meV_per_atom": 20}, "notes_on_the_results": {"notes": ["By their coarse meshes of k-points, the list's energies can be several meV off.", "Spins are parallel out to 3.80 Å, and opposed in all of the Fe–Fe pairs at 7.12 Å and in none at 7.60 Å. The spins form alternating (001) layers, 5.7 Å apart.", "This is the lowest state found from five collinear starts. The list's distances and energies, per Fe, are from rougher runs with fewer k-points, on the structure relaxed from parallel spins. With the two compared states relaxed and with the full k-points, this state lies 42 meV per Fe below parallel spins. The list leaves out the state without moments, which lies at +1230."]}}